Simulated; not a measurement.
{"step": "CH* → C* + H*", "face": "C54-TiSi₂(111)", "about": "Part of a network of reactions for the thermal atomic layer deposition of TiSi2 on itself. The slab was cut from the crystal at rev-vdW-DF2's lattice (a = 4.805, b = 8.267, c = 8.541 Å), and is 6.9 Å thick, with its lowest 42% of atoms held and Si outermost. In rev-vdW-DF2 it had the lowest surface energy of 26 endings of 9 low-index faces that aren't polar, each in its smallest cell, at chemical potentials midway between those of the film's equilibria with its two neighbouring solids. In rev-vdW-DF2's tests of this slab with Cl, CO and an adatom, a finer k-mesh than the energies' moved an energy of adsorption by up to 0.01 eV (1.1%), a wider cell (where the site was the same) by 0.006 eV (0.5%), and more held layers by 0.04 eV (3.5%), where the percentages are of those energies' mean size. The film is taken to be this form of the crystal, though it may grow in another, or be amorphous.", "method": "Plane-wave PAW DFT in our DFT code. rev-vdW-DF2 made the structures and vibrations, from starts that learned potentials proposed, and r²SCAN+rVV10, optB88-vdW and RPBE are single points on those structures. optB88-vdW is close kin to rev-vdW-DF2, so their agreement shows little, and RPBE has no dispersion, so it binds large fragments too weakly. A star marks what is adsorbed. Each fragment is alone in its cell on a clean face, where a film that grows is crowded and rough. Energies are electronic, with no zero-point energy unless they say so. The slab is Ti24Si48, with its lowest 30 atoms held, in a cell of 1.36 nm² by 22.5 Å, with a dipole correction. Its k-mesh is 2×2 shifted for structures and 3×3 for energies, which are extrapolated from a Gaussian smearing of 0.2 eV. Each energy had a search for lower electronic states. rev-vdW-DF2's also tested for a magnet, and the other methods have spin only where it found one. Wavenumbers are with the slab held still, so by the reduced mass the stretch of a bond to one of its atoms is too low, by up to about half where that atom is much the lighter. Reactants and products are each at their lowest found, and apart, from runs that aren't among those timed here. Atoms count as bonded within 1.22 times the sum of their covalent radii plus 0.1 Å, and hollows of different stacking aren't told apart.", "search": "The learned potential PET-MAD began 18 scans and 40 guesses with the bonds half made, and refined the lowest, which it also tried at 24 other places. Another learned potential climbed from 32 copies of the lowest tops. DFT tried 2 of the lowest paths, and a lower one may exist. Moves between sites and conformers are taken to be faster than the step. One calculator jumped between all these structures, which is the likely cause of any warning on its trajectory's energy.", "known_errors": ["Against 15 barriers of small molecules on Ru, Rh, Ir and NiAl, derived from measurements (three are those of functionals that match molecular beams, one of them RPBE), the mean absolute error was 0.41 eV (46% of the mean size) in rev-vdW-DF2, 0.50 (55%) in r²SCAN+rVV10, 0.35 (39%) in optB88-vdW and 0.16 (18%) in RPBE. On average rev-vdW-DF2 put the 7 from the gas 0.56 eV (77%) too low, the 5 splittings on the surface 0.29 eV (31%) too low and the 3 recombinations 0.28 eV (22%) too high. In rev-vdW-DF2, 29 differences between them of over 0.2 eV (0.87 on average) were 58% off, and 86% had the right sign. So rev-vdW-DF2 missed our pass mark (0.2 eV and 25%, with differences under 50% off and 85% right in sign). RPBE met it. Trends between faces are barely tested. No measured case had a halogen, a precursor or a large ligand, or was on Mo or a silicide.", "A random 162 steps were searched again on PET-MAD alone, about three times as hard and from another seed. In rev-vdW-DF2 its top was over 0.1 eV lower (about 14% of a typical barrier) in 24, and that much higher in 11. Only 10 of the lower ones were converged saddles that lead to the products, and those were at most 0.5 eV lower.", "As a test of the program alone, VASP made r²SCAN+rVV10 single points on the same structures for 1099 steps of smaller fragments without spin. Its barriers differed from our DFT code's by a mean 0.004 eV (0.6% of their mean size), and by at most 0.03."], "outcome": "The top is a saddle that was converged on DFT's forces, with a negative curvature along its mode. DFT relaxations from its two sides gave the structures before and after it. Those could stop at 0.05 eV/Å, so either may be a shelf and no true minimum.", "top_above_the_reactants_eV": {"rev-vdW-DF2": 1.12, "r²SCAN+rVV10": 1.28, "optB88-vdW": 1.14, "RPBE": 1.23, "range": "0.16 eV, 13% of their mean size (0.16 eV without RPBE)"}, "reaction_energy_eV": {"rev-vdW-DF2": 0.15, "r²SCAN+rVV10": 0.21, "optB88-vdW": 0.12, "RPBE": 0.24, "range": "0.12 eV, 67% of their mean size (0.09 eV without RPBE)", "signs": "agree"}, "rates": {"about": "By transition-state theory, at kT/h over the highest in free energy of the top and the two sides, with no tunnelling, diffusion or count of equivalent paths. Where two fragments meet, a constant is per site, and is to be multiplied by both coverages. The adsorbate's atoms vibrate harmonically on a rigid slab, with imaginary modes and those under 50 cm⁻¹ raised to that, which understates the entropy of what is loosely bound.", "°C": [200, 300, 400], "forward": {"rev-vdW-DF2_zero_point_change_to_the_top_eV": -0.15, "rev-vdW-DF2_prefactor_over_the_top_at_300_°C_per_s": "8.9e+12", "log10_rate_constant_per_s": {"rev-vdW-DF2": [2.6, 4.5, 5.8], "r²SCAN+rVV10": [0.8, 3.0, 4.5], "optB88-vdW": [2.4, 4.3, 5.6], "RPBE": [1.4, 3.5, 5.0], "range": [1.8, 1.5, 1.3], "range_without_RPBE": [1.8, 1.5, 1.3]}}, "backward": {"rev-vdW-DF2_zero_point_change_to_the_top_eV": -0.08, "rev-vdW-DF2_prefactor_over_the_top_at_300_°C_per_s": "1.2e+13", "log10_rate_constant_per_s": {"rev-vdW-DF2": [3.5, 5.2, 6.5], "r²SCAN+rVV10": [2.4, 4.3, 5.7], "optB88-vdW": [2.9, 4.8, 6.0], "RPBE": [3.3, 5.1, 6.3], "range": [1.1, 0.9, 0.8], "range_without_RPBE": [1.1, 0.9, 0.8]}}}, "in_rev-vdW-DF2": {"apart": {"CH*": "C to 2 Si and 2 Ti", "C*": "C to 3 Si and 2 Ti", "H*": "H to 1 Si and 1 Ti"}, "along_the_path": {"before": {"eV_against_the_top_on_the_structures_mesh": -1.13, "parting_C1–H2_Å": 1.1, "bonded": "C to 2 Si and 2 Ti"}, "top": {"eV_against_the_top_on_the_structures_mesh": 0.0, "parting_C1–H2_Å": 1.61, "bonded": "C to 2 Si and 2 Ti; H to 1 Ti"}, "after": {"eV_against_the_top_on_the_structures_mesh": -0.73, "parting_C1–H2_Å": 3.16, "bonded": "C to 2 Si and 2 Ti; H to 1 Si and 1 Ti"}}, "at_the_top": {"bonds_to_the_slab_Å": {"C1–Si(s)": [1.82, 1.84], "C1–Ti(s)": [2.19, 2.22], "H2–Ti(s)": [1.91]}, "bader_charge_e": -2.22, "bader_charges_e": {"C1": -2.09, "H2": -0.14}, "work_function_eV": {"clean": 4.68, "with_it": 4.7}, "d_band_centre_of_the_bonded_atoms_when_clean_eV": 1.08, "largest_move_of_a_slab_atom_Å": 0.5, "wavenumbers_cm-1": "1221i 375 411 608 810 1144", "structure_Å": "C1 0.00 0.00 0.03; H2 1.61 0.03 -0.08; Ti(s) 1.03 0.62 -1.80; Ti(s) -1.96 -0.12 -1.00; Si(s) -0.06 -1.75 -0.48; Si(s) -0.48 1.76 0.26"}}, "notes_on_the_results": {"doubts": ["C* moves an atom of the slab by 1.31 Å, so it doesn't simply lie on the face as that was cut."]}, "run_times": ["a search for a fragment's poses with the learned potential PET-MAD (74 atoms): 154 s on 16 vCPUs (AMD EPYC).", "a search for a step's saddles with the learned potential PET-MAD (74 atoms): 398 s on 16 vCPUs (AMD EPYC).", "rev-vdW-DF2 search for a saddle and its ends in our DFT code, with the learned potential PET-MAD choosing the steps (74 atoms): 718 s on 16 vCPUs (AMD EPYC).", "rev-vdW-DF2 relaxation of a slab in our DFT code (72 atoms): 25 s on 16 vCPUs (AMD EPYC).", "rev-vdW-DF2 single point on a slab in our DFT code, with a search for lower electronic states, 3 runs (72 to 74 atoms): 15 to 253 s each on 16 vCPUs (AMD EPYC).", "r²SCAN+rVV10 single point on a slab in our DFT code, with a search for lower electronic states, 2 runs (72 to 74 atoms): 68 to 147 s each on 16 vCPUs (AMD EPYC).", "optB88-vdW single point on a slab in our DFT code, with a search for lower electronic states, 2 runs (72 to 74 atoms): 23 to 55 s each on 16 vCPUs (AMD EPYC).", "RPBE single point on a slab in our DFT code, with a search for lower electronic states, 2 runs (72 to 74 atoms): 31 to 34 s each on 16 vCPUs (AMD EPYC).", "searches for saddles and their ends with a learned potential, and not DFT (74 atoms): 7 s on one shared H100.", "rev-vdW-DF2 force constants of an adsorbate by finite differences in our DFT code (74 atoms): 134 s on 16 vCPUs (AMD EPYC)."]}